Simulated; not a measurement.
{"formula": "Mg2ZnS3", "space_group": "Cc", "property": "Pockels effect", "method": {"name": "r²SCAN perturbation theory for χ⁽²⁾, the Raman tensors, the Born charges and the vibrations at Γ, in a clamped cell at 0 K and at low optical frequency", "program": "The DFT code, with our own scripts for combining those by Veithen, Gonze and Ghosez's formula", "known_error": "In our tests on ten bulk crystals with gaps over 1.5 eV in r²SCAN, a main entry was typically 16% from the measured one and 0.6 to 1.3 times it, but three or four times off against films of AlN and GaN, and other entries were rougher."}, "notes": ["r is in Voigt's notation, with x along a, y along b and z normal to both. Symmetry gives the entries that aren't listed, and all change sign in the inverted crystal.", "Each largest value is over all polarisations of the light and directions of the field. The field's sense, which isn't given, is the one that makes r positive, and its parts' signs follow that.", "A field E changes the refractive index n by −n³rE/2.", "The electrons' and the ions' parts are given for the six largest entries only.", "The remaining notes are on the crystal's structure and ground state.", "The gap in r²SCAN is typically 20 to 30% too narrow, by our tests."], "structure": {"cell": {"a": 6.821, "b": 11.833, "c": 6.811, "beta": 109.32}, "sites": [["Mg", "4a", 0, 0.0836, 0], ["Mg", "4a", 0.001, 0.2529, 0.5003], ["Zn", "4a", 0.0017, 0.4187, 0.0016], ["S", "4a", 0.3662, 0.4156, 0.1202], ["S", "4a", 0.3795, 0.2439, 0.6211], ["S", "4a", 0.3816, 0.0777, 0.1346]], "relaxed_in": "r²SCAN", "starting_structure": "a calculated one from the Alexandria database"}, "values": {"largest_r_pm_per_V": 0.71, "largest_n3r_pm_per_V": 6.21, "largest_n3r_over_the_permittivity_along_the_field_pm_per_V": 0.88, "of_the_largest_r": {"light_polarised": "at θ = 2° from z and φ = 180° from x", "field": "at θ = 3° from z and φ = 0° from x", "electrons_part_pm_per_V": 0.9, "ions_part_pm_per_V": -0.19, "clamped_permittivity_along_the_field": 7.02, "vibrations_that_give_most": [{"frequency_cm-1": 345, "part_pm_per_V": -0.25, "kinetic_energy": "54% on Mg and 46% on S"}, {"frequency_cm-1": 106, "part_pm_per_V": 0.13, "kinetic_energy": "37% on Zn, 35% on S and 28% on Mg"}]}, "r_pm_per_V": {"r33": 0.7, "r62": 0.41, "r21": 0.39, "r11": -0.38, "r42": -0.33, "r23": -0.31, "r51": -0.26, "r13": -0.23, "r31": 0.02, "r53": -0.02}, "electrons_parts_pm_per_V": {"r33": 0.9, "r62": 0.59, "r21": 0.59, "r11": -0.57, "r42": -0.43, "r23": -0.44}, "ions_parts_pm_per_V": {"r33": -0.19, "r62": -0.18, "r21": -0.2, "r11": 0.19, "r42": 0.1, "r23": 0.12}, "refractive_indices_for_light_polarised": {"along b": 2.056, "at θ = 64° from z and φ = 0° from x": 2.057, "at θ = 26° from z and φ = 180° from x": 2.066}}, "ground_state": {"method": "r²SCAN", "program": "dft", "energy_above_hull_meV_per_atom": 31, "magnetic_order": "none"}, "notes_on_the_results": {"notes": ["The electrons' response keeps r²SCAN's own gap, which is about 3.6 eV on its k-mesh, though a mesh can miss the band edges. The cell is clamped, as above its acoustic resonances, so the part that a piezoelectric strain adds is left out.", "The product n³r is largest for about the same light and field as r.", "The ratio of n³r to the clamped permittivity along the field is largest for about the same light and field as r."]}, "run_times": {"this_property": ["r²SCAN DFPT Raman tensors and χ⁽²⁾ with their ground state (12 atoms, 3×3×3 k-mesh, 5×5×5 k-mesh for the density and further k-points of its own for the field's response): 2.6 min on 16 vCPUs (AMD EPYC).", "r²SCAN DFPT Γ-point phonons, permittivity and Born charges with their ground state (12 atoms, 36 k-points, further k-points of its own for the field's response): 44 s on 16 vCPUs (AMD EPYC).", "Together these used 53 vCPU-minutes."]}}